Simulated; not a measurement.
{"formula": "Ag3Hg2In3Te8", "space_group": "P-4", "property": "spin–orbit splittings at the band edges", "method": {"name": "r²SCAN with spin–orbit coupling", "program": "dft", "known_error": "In our tests on 11 semiconductors with no atom heavier than tellurium, r²SCAN's split-off energies were typically 5% under the measured ones (in Carrier and Wei, arXiv:cond-mat/0403409), while its gaps are usually too narrow, and its spin splittings have had only one test against measurement (Sakano et al., arXiv:1205.3005)."}, "notes": ["The bands, and so the gap, were made self-consistent with spin–orbit coupling, with no atom moved.", "The remaining notes are on the crystal's structure and ground state.", "The ground state's band edges weren't searched for again with spin–orbit coupling, so its gap with that may be too wide. The ground state's two gaps alone don't show whether spin–orbit coupling has inverted the bands.", "r²SCAN+rVV10 puts Cu's and Ag's filled d levels too high, so such a compound's gap is typically 0.6 to 1.1 eV too narrow, and can close.", "With spin–orbit coupling a gap in r²SCAN+rVV10 is usually too narrow, unless the bands are inverted, so it needn't be nearer the real one than the gap without."], "caution": "Some of these results are doubtful; see the notes after them.", "values": {"r²SCAN_gap_without_the_coupling_eV": 0.3, "r²SCAN_gap_with_the_coupling_eV": 0.1, "valence_top_at": "Γ", "conduction_bottom_at": "Γ", "valence_spin_splitting_meV": 0, "valence_spin_splitting_coefficient_α_eV_Å": 0.17, "conduction_spin_splitting_meV": 0, "conduction_spin_splitting_coefficient_α_eV_Å": 0.07}, "structure": {"cell": {"a": 6.488, "c": 12.83}, "sites": [["Ag", "1a", 0, 0, 0], ["Ag", "2g", 0, 0.5, 0.2454], ["Hg", "1b", 0, 0, 0.5], ["Hg", "1d", 0.5, 0.5, 0.5], ["In", "1c", 0.5, 0.5, 0], ["In", "2g", 0, 0.5, 0.7504], ["Te", "4h", 0.2463, 0.2478, 0.1237], ["Te", "4h", 0.2452, 0.747, 0.3711]], "relaxed_in": "r²SCAN+rVV10", "starting_structure": "a calculated one from the Materials Project"}, "ground_state": {"method": "r²SCAN+rVV10", "program": "dft", "energy_above_hull_meV_per_atom": 3, "magnetic_order": "none"}, "notes_on_the_results": {"notes": ["In so narrow a gap the coupling may have inverted the bands, which this calculation doesn't check.", "r²SCAN's gap with the coupling, 0.10 eV, is well under HSE06's with spin–orbit coupling, 0.44, which can make the spin splittings many times too large.", "Without the coupling, the valence edge at Γ has three levels within 66 meV. With it, the second pair of levels there lies 40 meV lower than the first, and the third 690 meV lower. The closest fit to one threefold level has a split-off energy of 668 meV. That doesn't count as a value, since the coupling may have carried them past the other edge.", "Without the coupling, the conduction edge isn't a threefold level that lies clear of the other bands, so it gets no split-off energy.", "Spins at the valence edge: the band's two branches lie within 1 meV of each other. Near Γ they part by 2αk, with a linear coefficient α of 0.17 eV Å across [0 0 1] and next to nothing along it. The spins turn the opposite way to k as k goes round the point, in Dresselhaus's pattern. Their component along any one axis makes up at most 50% of their squared length, with each direction of k weighted by its splitting squared. Rashba's pattern makes up 0% of the spins' squared length, with the same weights.", "Spins at the conduction edge: the band's two branches lie within 1 meV of each other. Near Γ they part by 2αk, with a linear coefficient α of 0.07 eV Å across [0 0 1] and next to nothing along it. The spins turn the opposite way to k as k goes round the point, in Dresselhaus's pattern. Their component along any one axis makes up at most 50% of their squared length, with each direction of k weighted by its splitting squared. Rashba's pattern makes up 0% of the spins' squared length, with the same weights."]}, "run_times": {"this_property": ["r²SCAN single point, 2 runs (16 atoms): 17 s (16 k-points) and 35 s (64 k-points) on 4 vCPUs (Intel Xeon).", "r²SCAN single point with band energies, 3 runs (16 atoms, 64 k-points): from 25 s (bands at 3 k-points) to 2.4 min (bands at 54 k-points) on 4 vCPUs (Intel Xeon), summing to 3.8 min.", "r²SCAN+SOC single point with band energies (16 atoms, 36 k-points, with a search for the band edges over many further k-points): 1.9 min on 16 vCPUs (AMD EPYC).", "Together these used 49 vCPU-minutes."]}}